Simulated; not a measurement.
{"formula": "La5Ni5Zn2", "space_group": "C2/m", "property": "Bader charges", "method": {"name": "r²SCAN, with Bader's analysis of the density", "program": "our DFT code", "known_error": "In our tests on over 100 crystals, our DFT code's and VASP's mean charges of an element differed by 0.01 e in the median, and by about 0.3 e at most, in perchlorates, where our DFT code's match a calculation with all the electrons."}, "notes": ["Sites are numbered by element in the order of the structure's list, and are given only where an element's atoms differ by 0.05 e or more.", "A Bader charge is not an oxidation state: in a salt it's usually smaller, and in an alloy it also counts how the atoms share the space.", "Our own script averages the atoms' charges, and gives any maximum of the density on a bond between two like atoms of a non-metal or metalloid to those atoms.", "Electrons between the atoms, as in an electride, count as an atom's unless the density has a maximum there."], "structure": {"cell": {"a": 14.381, "b": 3.857, "c": 11.461, "beta": 124.78}, "sites": [["La", "2a", 0, 0, 0], ["La", "4i", 0.1009, 0, 0.4308], ["La", "4i", 0.1816, 0, 0.8259], ["Ni", "2d", 0, 0.5, 0.5], ["Ni", "4i", 0.2887, 0, 0.3367], ["Ni", "4i", 0.4429, 0, 0.13], ["Zn", "4i", 0.3458, 0, 0.7374]], "relaxed_in": "r²SCAN", "starting_structure": "a calculated one from the Alexandria database"}, "values": {"mean_charges_e": {"La": 1.19, "Ni": -1.02, "Zn": -0.44}, "charges_of_unlike_sites_e": {"La1": 1.24, "La2": 1.23, "La3": 1.13, "Ni1": -0.92, "Ni2": -0.89, "Ni3": -1.2}, "mean_basin_volumes_Å3": {"La": 23.6, "Ni": 21.0, "Zn": 19.1}}, "ground_state": {"method": "r²SCAN", "program": "our DFT code", "energy_above_hull_meV_per_atom": 51, "magnetic_order": "none"}, "run_times": {"this_property": ["Our DFT code, r²SCAN single point with Bader charges (12 atoms, 400 k-points): 33 s on 16 vCPUs (AMD EPYC)."]}}